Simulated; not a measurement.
{"formula": "Zr3Fe20B6", "space_group": "Fm-3m", "property": "relaxed structure and formation energy", "method": {"name": "r²SCAN", "program": "dft", "known_error": "On magnetic metals in our tests, it missed measured formation enthalpies by 0.08 eV per atom and volumes by 2% on average. Its competing phases and elements may have used any of our builds. Put on one zero, their energies agreed within 0.13 meV per atom in nine of ten, but about one magnetic run in fifty ended in another state."}, "notes": ["A learned potential took the relaxation's first steps, and DFT finished it. No distortion of lower symmetry was looked for, except any that an order of spins or orbitals brings, so the crystal may be unstable against one.", "The hull is built from a list of measured and predicted phases of these elements, in the same method. Most of those were relaxed by a learned potential and then loosely by DFT, which in a few left the potential's cell as it was.", "In our tests the cohesive energies of 22 transition metals missed by 0.4 eV per atom on average, and a compound carries its elements' errors in proportion.", "The states at the Fermi level are averaged over about 0.1 eV.", "A label such as Zr1 counts that element's sites, in the structure's order.", "The formation energy is relative to ω-Zr (lower in r²SCAN than its usual form), ferromagnetic bcc Fe and α-rhombohedral B.", "Our list of phases has no other structure of this formula, so none was compared.", "r²SCAN puts the magnetic metals Cr, Fe and Co too low in energy beside many of their compounds, so one that has been made can seem unstable, most of all where that element is among its competing phases. In our tests, the formation energies of CoSb, Co₂P, Zr₂Co, HfCo₂, FeGe, FeSi and Cr₃Si lay about 0.1 to 0.2 eV per atom above measured ones, but those of Pt's alloys with Cr or Fe (CrPt₃, FePt, FePt₃ and Fe₃Pt) lay about as far below.", "r²SCAN can give a metal moments that are too large, or that the real one lacks, and can choose the wrong order."], "values": {"formation_energy_eV_per_atom": -0.193, "energy_above_hull_meV_per_atom": 137, "cohesive_energy_eV_per_atom": 5.28, "band_gap_eV": 0.0, "states_at_fermi_level_per_eV_per_atom": 0.56, "unenhanced_sommerfeld_coefficient_mJ_per_K2_per_mol_of_atoms": 1.31, "density_g_per_cm3": 7.46, "volume_Å3_per_atom": 11.17, "magnetic_order": "ferrimagnetic", "kind_of_order_is_decided_in_this_method": true, "net_moment_μB_per_formula_unit": 45.15, "dimensions_of_bonding": 3, "is_polar": false, "nearest_neighbours_Å": {"Fe–B": 2.16, "Zr–Fe": 2.6}, "neighbours": {"Zr1": "12 Fe at 2.71 Å and 6 B at 2.91 Å [ZrB₆ octahedron]", "Zr2": "16 Fe (4 at 2.60 and 12 at 2.96 Å)", "Fe1": "3 B at 2.18 Å, 9 Fe (3 at 2.45 and 6 at 2.70 Å) and 1 Zr at 2.60 Å", "Fe2": "2 B at 2.16 Å, 9 Fe (1 at 2.29, 4 at 2.70 and 4 at 2.71 Å) and 3 Zr (1 at 2.71 and 2 at 2.96 Å)", "B": "8 Fe (4 at 2.16 and 4 at 2.18 Å) and 1 Zr at 2.91 Å"}, "lowest_mixture_of_other_formulas": [{"formula": "Fe", "share_of_atoms": 0.69}, {"formula": "ZrB2", "space_group": "P6/mmm", "share_of_atoms": 0.31, "formation_energy_eV_per_atom": -1.063, "structure_is_from": "the Materials Project"}], "energy_above_that_mixture_meV_per_atom": 137}, "structure": {"cell": {"a": 10.902}, "sites": [["Zr", "4a", 0, 0, 0], ["Zr", "8c", 0.25, 0.25, 0.25], ["Fe", "32f", 0.3878, 0.3878, 0.3878], ["Fe", "48h", 0, 0.1758, 0.1758], ["B", "24e", 0.2669, 0, 0]], "relaxed_in": "r²SCAN", "before_relaxation": {"source": "a calculated one from the Alexandria database", "space_group": "Fm-3m", "cell": {"a": 10.819}, "sites": [["Zr", "4a", 0, 0, 0], ["Zr", "8c", 0.25, 0.25, 0.25], ["Fe", "32f", 0.3871, 0.3871, 0.3871], ["Fe", "48h", 0, 0.1745, 0.1745], ["B", "24e", 0.2688, 0, 0]]}}, "run_times": {"relaxation_and_ground_state": ["The learned potential PET-OMat, first guess at the structure, which DFT may not use (29 atoms): 11 s on 4 vCPUs (AMD EPYC).", "r²SCAN single point (29 atoms, 3×3×3 k-mesh, spin-polarised): 52 s on 4 vCPUs (Intel Xeon).", "r²SCAN single point, 2 runs (29 atoms, 5×5×5 k-mesh, spin-polarised, light settings): 23 to 26 s each on 16 vCPUs (Intel Xeon).", "r²SCAN relaxation, 3 runs (29 atoms, 5×5×5 k-mesh, spin-polarised): from 25 s (6 steps) to 4.1 min (9 steps) on 16 vCPUs, summing to 5.1 min.", "r²SCAN single point (29 atoms, 5×5×5 k-mesh, light settings): 19 s on 4 vCPUs (Intel Xeon).", "r²SCAN single point, 16 runs (spin-polarised): from 10 s to 2.0 min (both of those: 29 atoms, 5×5×5 k-mesh, light settings) on 16 vCPUs, summing to 13 min.", "r²SCAN single point with band energies (29 atoms, 7×7×7 k-mesh, bands at 47 k-points, spin-polarised): 85 s on 16 vCPUs (Intel Xeon).", "Together these used 5.4 vCPU-hours."]}}